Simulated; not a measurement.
{"formula": "C15H20BrNO3", "space_group": "P2_1", "property": "relaxed structure and formation energy", "method": {"name": "r²SCAN+rVV10", "program": "dft", "known_error": "On molecular and organic crystals with hydrogen in our tests, none with a Hubbard U, it put 14 formation energies 0.1 eV per atom below their measured enthalpies, and made volumes 5% too small, on average. Its competing phases and elements may have used any of our builds. Put on one zero, their energies agreed within 0.13 meV per atom in nine of ten, but about one magnetic run in fifty ended in another state."}, "notes": ["The hull is built from a list of measured and predicted phases of these elements, in the same method. Most of those were relaxed by a learned potential and then loosely by DFT, which in a few left the potential's cell as it was.", "The formation energy leaves out zero-point energy, which matters with so much hydrogen, and in our tests those of compounds rich in N–H bonds lay 0.06 to 0.19 eV per atom below their measured enthalpies.", "The cohesive energy is relative to free atoms, and not to free molecules.", "An organic compound can lie far above the hull and still keep, since its bonds change only over high barriers.", "The groups are judged by their atoms' distances, and leave out bonds to metals.", "A label such as C1 counts that element's sites, in the structure's order.", "The formation energy is relative to graphite, H₂ molecules, O₂ molecules, N₂ molecules and solid Br₂.", "Our list of phases has no other structure of this formula, so none was compared.", "In a crystal of molecules, the gap in r²SCAN+rVV10 was typically 35 to 45% narrower than by G₀W₀ in our tests."], "values": {"formation_energy_eV_per_atom": -0.172, "energy_above_hull_meV_per_atom": 238, "cohesive_energy_eV_per_atom": 4.6, "band_gap_eV": 3.91, "gap_is_direct": true, "least_direct_gap_eV": 3.91, "density_g_per_cm3": 1.59, "volume_Å3_per_atom": 8.92, "magnetic_order": "none", "covalent_groups_of_non_metals_per_formula_unit": {"C15H20BrNO3": 1}, "dimensions_of_bonding": 0, "is_polar": true, "nearest_neighbours_Å": {"H–O": 0.98, "H–N": 1.04, "C–H": 1.08, "C–O": 1.24, "C–C": 1.34, "O–N": 1.39, "C–Br": 1.9}, "neighbours": {"C1, C7 and C9": "3 C at 1.34 to 1.52 Å", "C2, C8 and C12": "1 H at 1.08 to 1.09 Å and 2 C at 1.39 to 1.40 Å (C–C–C 118 to 121°)", "C3 and C14": "3 H at 1.09 to 1.10 Å and 1 C at 1.50 Å", "C4": "1 O at 1.24 Å, 1 N at 1.33 Å (O–C–N 124°) and 1 C at 1.50 Å", "C5": "2 H at 1.09 and 1.10 Å (107° apart), 1 O at 1.43 Å and 1 C at 1.52 Å (O–C–C 112°)", "C6": "1 H at 1.09 Å and 3 C (1 at 1.51, 1 at 1.52 and 1 at 1.53 Å)", "C10": "2 H at 1.09 and 1.10 Å (107° apart) and 2 C at 1.52 and 1.53 Å (C–C–C 113°)", "C11": "1 H at 1.09 Å and 2 C at 1.34 and 1.51 Å (C–C–C 126°)", "C13": "2 C at 1.39 Å (122° apart) and 1 Br at 1.90 Å", "C15": "3 H at 1.09 Å and 1 O at 1.43 Å", "H1, H2, H3, H4, H5, H8, H9, H10, H11, H12, H13, H14, H15, H16, H17, H18, H19 and H20": "1 C at 1.08 to 1.10 Å", "H6": "1 O at 0.98 Å, facing 1 O at 1.75 Å (O–H···O 174°)", "H7": "1 N at 1.04 Å, facing 1 O at 1.76 Å (N–H···O 173°)", "O1": "1 H at 0.98 Å and 1 C at 1.43 Å", "O2": "1 C at 1.24 Å", "O3": "1 N at 1.39 Å and 1 C at 1.43 Å (N–O–C 108°)", "N": "1 H at 1.04 Å, 1 C at 1.33 Å and 1 O at 1.39 Å (C–N–O 118°)", "Br": "1 C at 1.90 Å"}, "lowest_mixture_of_other_formulas": [{"formula": "CH4", "space_group": "I-43m", "share_of_atoms": 0.312, "formation_energy_eV_per_atom": -0.258, "structure_is_from": "the Materials Project"}, {"formula": "C", "share_of_atoms": 0.312}, {"formula": "H2O", "space_group": "R-3", "share_of_atoms": 0.225, "formation_energy_eV_per_atom": -1.067, "structure_is_from": "the Materials Project"}, {"formula": "NH4Br", "space_group": "P-43m", "share_of_atoms": 0.15, "formation_energy_eV_per_atom": -0.6, "structure_is_from": "the Materials Project"}], "energy_above_that_mixture_meV_per_atom": 238}, "structure": {"cell": {"a": 7.784, "b": 7.075, "c": 12.96, "beta": 92.13}, "sites": [["C", "2a", 0.0267, 0, 0.1552], ["C", "2a", 0.0319, 0.9023, 0.0618], ["C", "2a", 0.035, 0.8858, 0.4615], ["C", "2a", 0.1399, 0.5228, 0.7922], ["C", "2a", 0.1367, 0.5, 0.2281], ["C", "2a", 0.1785, 0.1715, 0.3062], ["C", "2a", 0.177, 0.0773, 0.2008], ["C", "2a", 0.1844, 0.8862, 0.0101], ["C", "2a", 0.2216, 0.9286, 0.4489], ["C", "2a", 0.2452, 0.3752, 0.3005], ["C", "2a", 0.2831, 0.0539, 0.3822], ["C", "2a", 0.3308, 0.0582, 0.1498], ["C", "2a", 0.3314, 0.9664, 0.0554], ["C", "2a", 0.3411, 0.8132, 0.517], ["C", "2a", 0.4492, 0.1994, 0.7213], ["H", "2a", 0.0522, 0.484, 0.5785], ["H", "2a", 0.004, 0.7432, 0.4333], ["H", "2a", 0.007, 0.8878, 0.5435], ["H", "2a", 0.0848, 0.3387, 0.9709], ["H", "2a", 0.0467, 0.1778, 0.3314], ["H", "2a", 0.0972, 0.8929, 0.76], ["H", "2a", 0.1388, 0.2328, 0.7604], ["H", "2a", 0.1414, 0.4484, 0.1484], ["H", "2a", 0.1865, 0.6444, 0.2291], ["H", "2a", 0.1894, 0.8133, 0.9368], ["H", "2a", 0.2486, 0.4357, 0.3783], ["H", "2a", 0.3101, 0.8266, 0.5984], ["H", "2a", 0.3266, 0.662, 0.4997], ["H", "2a", 0.3777, 0.3742, 0.2747], ["H", "2a", 0.3751, 0.072, 0.702], ["H", "2a", 0.4218, 0.0689, 0.3782], ["H", "2a", 0.4501, 0.1127, 0.184], ["H", "2a", 0.4941, 0.1949, 0.8021], ["H", "2a", 0.4755, 0.8512, 0.5079], ["H", "2a", 0.443, 0.7119, 0.3291], ["O", "2a", 0.038, 0.0122, 0.7423], ["O", "2a", 0.2076, 0.679, 0.7767], ["O", "2a", 0.348, 0.3646, 0.7013], ["N", "2a", 0.2064, 0.3589, 0.763], ["Br", "2a", 0.4581, 0.4501, 0.0136]], "relaxed_in": "r²SCAN+rVV10", "before_relaxation": {"source": "a measured one from the Crystallography Open Database", "space_group": "P2_1", "cell": {"a": 8.008, "b": 7.188, "c": 13.42, "beta": 90.27}, "sites": [["C", "2a", 0.0372, 0, 0.1553], ["C", "2a", 0.0465, 0.9114, 0.0632], ["C", "2a", 0.0513, 0.8868, 0.4594], ["C", "2a", 0.1297, 0.5165, 0.7936], ["C", "2a", 0.1414, 0.4863, 0.2234], ["C", "2a", 0.1803, 0.1642, 0.3017], ["C", "2a", 0.1819, 0.0733, 0.2], ["C", "2a", 0.1944, 0.8952, 0.0124], ["C", "2a", 0.2307, 0.9351, 0.4421], ["C", "2a", 0.2396, 0.3661, 0.2951], ["C", "2a", 0.2856, 0.0557, 0.3748], ["C", "2a", 0.3325, 0.0555, 0.1488], ["C", "2a", 0.3368, 0.9706, 0.0561], ["C", "2a", 0.3527, 0.8319, 0.5095], ["C", "2a", 0.4334, 0.2028, 0.7341], ["H", "2a", 0.0188, 0.4815, 0.5691], ["H", "2a", 0.0265, 0.7693, 0.4287], ["H", "2a", 0.031, 0.8787, 0.5297], ["H", "2a", 0.0503, 0.3619, 0.9647], ["H", "2a", 0.065, 0.1645, 0.3258], ["H", "2a", 0.0748, 0.903, 0.748], ["H", "2a", 0.1445, 0.2511, 0.7838], ["H", "2a", 0.1468, 0.4319, 0.1573], ["H", "2a", 0.1923, 0.6086, 0.2204], ["H", "2a", 0.1991, 0.8358, 0.9509], ["H", "2a", 0.2337, 0.4213, 0.361], ["H", "2a", 0.3257, 0.8562, 0.5779], ["H", "2a", 0.345, 0.7008, 0.4969], ["H", "2a", 0.3559, 0.3667, 0.2751], ["H", "2a", 0.3717, 0.0905, 0.7219], ["H", "2a", 0.4003, 0.0751, 0.3725], ["H", "2a", 0.4306, 0.1009, 0.177], ["H", "2a", 0.4633, 0.2095, 0.8034], ["H", "2a", 0.4642, 0.8737, 0.4963], ["H", "2a", 0.4672, 0.7029, 0.3055], ["O", "2a", 0.0302, 0.0057, 0.7486], ["O", "2a", 0.1973, 0.6691, 0.7793], ["O", "2a", 0.3355, 0.3555, 0.709], ["N", "2a", 0.1914, 0.3537, 0.7665], ["Br", "2a", 0.4549, 0.456, 0.0109]]}}, "measured": ["Measured at an unlisted temperature: a = 8.008 Å, b = 7.188 Å, c = 13.420 Å and β = 90.27° (Journal of the American Chemical Society, 2013; COD 4119203). The relaxed volume is 7.7% smaller. In the measured cell, the relaxed fractional coordinates put every atom but H within 0.22 Å of its measured place, and every H within 0.38 Å. A measured place of H is often rough, above all where it was found with X-rays, which hardly see H and put it too near the atom that it is bonded to."], "notes_on_the_results": {"notes": ["DFT reaches this structure both by itself and after a learned potential has taken the relaxation's first steps. No distortion of lower symmetry was looked for, except any that an order of spins or orbitals brings, so the crystal may be unstable against one.", "Its volume ends 8% smaller than in the measured structure from which it began. The calculation leaves out thermal and zero-point expansion.", "The strongest bonds, judged by their lengths, form separate C₁₅H₂₀O₃NBr groups, and the shortest contact between those is H–O at 1.76 Å. Between atoms other than H it is O–N at 2.79 Å.", "No moments survive from a start with parallel spins.", "The band gap is direct, at a point near k = (0.2, 0, −0.2). The valence bands are as high at a point near k = (0.17, 0.27, −0.26), to within 0.01 eV. Here k is in the reciprocal axes of the conventional cell."]}, "run_times": {"relaxation_and_ground_state": ["The learned potential PET-MAD, first guess at the structure, which DFT may not use (80 atoms): 39 s on 4 vCPUs (Intel Xeon).", "r²SCAN+rVV10 single point, 2 runs (80 atoms, 18 k-points, spin-polarised): 40 to 49 s each on 16 vCPUs (Intel Xeon).", "r²SCAN+rVV10 relaxation, 4 runs (80 atoms): from 21 s (8 k-points, 3 steps) to 89 s (18 k-points, 15 steps) on 16 vCPUs (Intel Xeon), summing to 4.2 min.", "r²SCAN+rVV10 single point with band energies, 2 runs (80 atoms, 18 k-points): 52 s (bands at 44 k-points) and 58 s (bands at 32 k-points) on 16 vCPUs (Intel Xeon).", "Together these used 2.0 vCPU-hours."]}}